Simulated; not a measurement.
{"series": "ZrO2 with 2 X on cation sites and 2 W on cation sites, in a cell of 32 formula units, stress-free", "what_changes": "the element X", "about": "These values are gathered from the members' own records, and the series may have further members that aren't given here. A pair of members is compared in the methods that have both. The methods disagree on it if two put it in opposite orders, each by more than any stated margin, and it's otherwise too close to tell if one is within that margin. Signs are counted likewise. A percentage is null where the mean size is within the margin. Agreement between methods doesn't show that they're right.", "quantities": [{"quantity": "the monoclinic (P2₁/c) phase's energy over the polar phase's, in meV per formula unit", "methods_and_checks": ["DFT, from structures that the learned potential PET-MAD proposed. Each semilocal functional has its own relaxations, and any other method is a single point on those of r²SCAN+rVV10. The nearest checks against measurements follow, for r²SCAN+rVV10. The tetragonal phase's energy over the monoclinic's at 0 K, against the heats of that change in hot HfO2 and ZrO2: 28% too high on 2 values (mark 30%); the change is 98% off. This missed our marks. Whether the dopants with which one lab found a high remanent polarisation (Y, La, Sr, Ba, Nd, Sm and Er) favour polar over monoclinic HfO2, at 6.25%, more than those with a low one (Al, Ga, In, Mg, Co and Ni): 42 of 42 pairs go the right way. This met our marks. The order within either group wasn't tested. Which way HfO2's phases move with more Y, Sr, Ba, Mg or Ce, against experiment: 5 of 6 go the right way. This met our marks. The wrong one is Mg's."], "members": [{"member": "Mg", "r²SCAN+rVV10": -28.6, "r²SCAN": -43.5, "PBEsol": -46.2, "LDA": -34.0, "HSE06": -54.8}, {"member": "Ca", "r²SCAN+rVV10": -23.6, "r²SCAN": -38.3, "PBEsol": -41.9, "LDA": -29.6, "HSE06": -48.5}, {"member": "Sr", "r²SCAN+rVV10": -15.9, "r²SCAN": -30.3, "PBEsol": -34.1, "LDA": -21.5, "HSE06": -40.1}, {"member": "Ba", "r²SCAN+rVV10": -15.2, "r²SCAN": -32.2, "PBEsol": -28.1, "LDA": -11.8, "HSE06": -48.4}, {"member": "Zn", "r²SCAN+rVV10": -28.5, "r²SCAN": -43.6, "PBEsol": -46.2, "LDA": -34.2, "HSE06": -54.7}], "agreement": {"margin": 2.0, "all methods": {"on_each_member's_sign": {"agree": 5, "disagree": 0}, "on_each_pair's_order": {"agree": 7, "disagree": 1, "too_close_to_tell": 2}}, "r²SCAN against r²SCAN+rVV10": {"on_each_member's_sign": {"agree": 5, "disagree": 0}, "on_each_pair's_order": {"agree": 8, "disagree": 0, "too_close_to_tell": 2}, "mean_difference": -15.2, "mean_absolute_difference_as_percent_of_the_mean_size": 68.1, "mean_absolute_difference_in_changes_between_members_as_percent_of_their_mean_size": 14.2}, "PBEsol against r²SCAN+rVV10": {"on_each_member's_sign": {"agree": 5, "disagree": 0}, "on_each_pair's_order": {"agree": 8, "disagree": 0, "too_close_to_tell": 2}, "mean_difference": -16.9, "mean_absolute_difference_as_percent_of_the_mean_size": 75.8, "mean_absolute_difference_in_changes_between_members_as_percent_of_their_mean_size": 28.9}, "LDA against r²SCAN+rVV10": {"on_each_member's_sign": {"agree": 5, "disagree": 0}, "on_each_pair's_order": {"agree": 8, "disagree": 0, "too_close_to_tell": 2}, "mean_difference": -3.86, "mean_absolute_difference_as_percent_of_the_mean_size": 23.3, "mean_absolute_difference_in_changes_between_members_as_percent_of_their_mean_size": 48.5}, "HSE06 against r²SCAN+rVV10": {"on_each_member's_sign": {"agree": 5, "disagree": 0}, "on_each_pair's_order": {"agree": 7, "disagree": 0, "too_close_to_tell": 3}, "mean_difference": -26.9, "mean_absolute_difference_as_percent_of_the_mean_size": 120.5, "mean_absolute_difference_in_changes_between_members_as_percent_of_their_mean_size": 49.0}}}, {"quantity": "the tetragonal (P4₂/nmc) phase's energy over the polar phase's, in meV per formula unit", "methods_and_checks": ["DFT, from structures that the learned potential PET-MAD proposed. Each semilocal functional has its own relaxations, and any other method is a single point on those of r²SCAN+rVV10. The nearest checks against measurements follow, for r²SCAN+rVV10. The tetragonal phase's energy over the monoclinic's at 0 K, against the heats of that change in hot HfO2 and ZrO2: 28% too high on 2 values (mark 30%); the change is 98% off. This missed our marks. Whether the dopants with which one lab found a high remanent polarisation (Y, La, Sr, Ba, Nd, Sm and Er) favour polar over monoclinic HfO2, at 6.25%, more than those with a low one (Al, Ga, In, Mg, Co and Ni): 42 of 42 pairs go the right way. This met our marks. The order within either group wasn't tested. Which way HfO2's phases move with more Y, Sr, Ba, Mg or Ce, against experiment: 5 of 6 go the right way. This met our marks. The wrong one is Mg's."], "members": [{"member": "Mg", "note": "Its own record lists a doubt. The cell that is listed as tetragonal is so only on average. It has distorted with the cell's own period, and only 68% of the Hf and Zr that could have eight bonds keep them. An undistorted tetragonal phase would lie higher.", "r²SCAN+rVV10": 8.4, "r²SCAN": 4.9, "PBEsol": 10.8, "LDA": 9.7, "HSE06": 3.2}, {"member": "Ca", "r²SCAN+rVV10": -7.6, "r²SCAN": -8.6, "PBEsol": -3.0, "LDA": -11.9, "HSE06": -8.9}, {"member": "Sr", "r²SCAN+rVV10": -20.5, "r²SCAN": -21.1, "PBEsol": -15.3, "LDA": -23.7, "HSE06": -19.5}, {"member": "Ba", "note": "Its own record lists a doubt. The cell that is listed as tetragonal is so only on average. It has distorted with the cell's own period, and only 64% of the Hf and Zr that could have eight bonds keep them. An undistorted tetragonal phase would lie higher.", "r²SCAN+rVV10": -26.9, "r²SCAN": -23.1, "PBEsol": -24.0, "LDA": -30.2, "HSE06": -21.9}, {"member": "Zn", "r²SCAN+rVV10": 6.3, "r²SCAN": 4.5, "PBEsol": 7.9, "LDA": 2.1, "HSE06": 5.5}], "agreement": {"margin": 2.0, "all methods": {"on_each_member's_sign": {"agree": 5, "disagree": 0}, "on_each_pair's_order": {"agree": 8, "disagree": 1, "too_close_to_tell": 1}}, "r²SCAN against r²SCAN+rVV10": {"on_each_member's_sign": {"agree": 5, "disagree": 0}, "on_each_pair's_order": {"agree": 8, "disagree": 0, "too_close_to_tell": 2}, "mean_difference": -0.62, "mean_absolute_difference_as_percent_of_the_mean_size": 15.4, "mean_absolute_difference_in_changes_between_members_as_percent_of_their_mean_size": 16.2}, "PBEsol against r²SCAN+rVV10": {"on_each_member's_sign": {"agree": 5, "disagree": 0}, "on_each_pair's_order": {"agree": 10, "disagree": 0}, "mean_difference": 3.34, "mean_absolute_difference_as_percent_of_the_mean_size": 24.0, "mean_absolute_difference_in_changes_between_members_as_percent_of_their_mean_size": 9.7}, "LDA against r²SCAN+rVV10": {"on_each_member's_sign": {"agree": 5, "disagree": 0}, "on_each_pair's_order": {"agree": 10, "disagree": 0}, "mean_difference": -2.74, "mean_absolute_difference_as_percent_of_the_mean_size": 23.4, "mean_absolute_difference_in_changes_between_members_as_percent_of_their_mean_size": 12.5}, "HSE06 against r²SCAN+rVV10": {"on_each_member's_sign": {"agree": 5, "disagree": 0}, "on_each_pair's_order": {"agree": 9, "disagree": 1}, "mean_difference": -0.26, "mean_absolute_difference_as_percent_of_the_mean_size": 19.1, "mean_absolute_difference_in_changes_between_members_as_percent_of_their_mean_size": 23.3}}}, {"quantity": "the polar phase's gap, in eV", "methods_and_checks": ["DFT, from structures that the learned potential PET-MAD proposed. Each semilocal functional has its own relaxations, and any other method is a single point on those of r²SCAN+rVV10. The gap counts a defect's level. The nearest checks against measurements follow. The HSE06 gap, against a film of Hf0.5Zr0.5O2: 6% too high on 1 value (mark 10%). This met our marks."], "members": [{"member": "Mg", "r²SCAN+rVV10": 2.98, "r²SCAN": 3.01, "PBEsol": 2.61, "LDA": 2.58, "HSE06": 4.03}, {"member": "Ca", "r²SCAN+rVV10": 2.98, "r²SCAN": 3.02, "PBEsol": 2.61, "LDA": 2.58, "HSE06": 4.03}, {"member": "Sr", "r²SCAN+rVV10": 3.0, "r²SCAN": 3.04, "PBEsol": 2.62, "LDA": 2.58, "HSE06": 4.04}, {"member": "Ba", "r²SCAN+rVV10": 2.95, "r²SCAN": 3.08, "PBEsol": 2.54, "LDA": 2.43, "HSE06": 3.99}, {"member": "Zn", "r²SCAN+rVV10": 2.92, "r²SCAN": 2.97, "PBEsol": 2.57, "LDA": 2.53, "HSE06": 4.01}], "agreement": {"margin": 0.03, "all methods": {"on_each_member's_sign": {"agree": 5, "disagree": 0}, "on_each_pair's_order": {"agree": 0, "disagree": 4, "too_close_to_tell": 6}}, "r²SCAN against r²SCAN+rVV10": {"on_each_member's_sign": {"agree": 5, "disagree": 0}, "on_each_pair's_order": {"agree": 3, "disagree": 1, "too_close_to_tell": 6}, "mean_difference": 0.058, "mean_absolute_difference_as_percent_of_the_mean_size": 2.0, "mean_absolute_difference_in_changes_between_members_as_percent_of_their_mean_size": 110.5}, "PBEsol against r²SCAN+rVV10": {"on_each_member's_sign": {"agree": 5, "disagree": 0}, "on_each_pair's_order": {"agree": 4, "disagree": 0, "too_close_to_tell": 6}, "mean_difference": -0.376, "mean_absolute_difference_as_percent_of_the_mean_size": 12.7, "mean_absolute_difference_in_changes_between_members_as_percent_of_their_mean_size": 68.4}, "LDA against r²SCAN+rVV10": {"on_each_member's_sign": {"agree": 5, "disagree": 0}, "on_each_pair's_order": {"agree": 4, "disagree": 0, "too_close_to_tell": 6}, "mean_difference": -0.426, "mean_absolute_difference_as_percent_of_the_mean_size": 14.4, "mean_absolute_difference_in_changes_between_members_as_percent_of_their_mean_size": 147.4}, "HSE06 against r²SCAN+rVV10": {"on_each_member's_sign": {"agree": 5, "disagree": 0}, "on_each_pair's_order": {"agree": 1, "disagree": 0, "too_close_to_tell": 9}, "mean_difference": 1.05, "mean_absolute_difference_as_percent_of_the_mean_size": 35.5, "mean_absolute_difference_in_changes_between_members_as_percent_of_their_mean_size": 57.9}}}, {"quantity": "the barrier to uniform reversal by the tetragonal structure, in meV per formula unit", "methods_and_checks": ["DFT, from structures that the learned potential PET-MAD proposed. Each semilocal functional has its own relaxations, and any other method is a single point on those of r²SCAN+rVV10. A barrier is its top over the starting state, so it leaves out the larger climb from any lower structure on the way. Barriers have no measured values. The nearest checks against measurements follow, for r²SCAN+rVV10. The steepest slope of a uniform reversal's energy against its polarisation, on the route where it's least, against the coercive fields along c of (111) HfO2 films with Ce, Y or Zr: 7.7 times as large on 5 values (mark 50%). This missed our marks. Films switch by nuclei and moving walls."], "members": [{"member": "Mg", "r²SCAN+rVV10": 31.1, "r²SCAN": 29.6, "PBEsol": 31.5, "LDA": 30.6, "HSE06": 28.0}, {"member": "Ca", "r²SCAN+rVV10": 22.1, "r²SCAN": 17.2, "PBEsol": 23.6, "LDA": 24.2, "HSE06": 17.0}, {"member": "Sr", "note": "Its own record lists a doubt. The free path reaches the same state as the route by the tetragonal structure over a lower top whose rows are also in step, so that band's barrier may be only an upper bound. The rest of the free path needn't be uniform, though.", "r²SCAN": 8.3, "PBEsol": 15.7, "LDA": 17.7, "HSE06": 8.3}, {"member": "Ba", "note": "Its own record lists a doubt. In r²SCAN, the reversed state of the route by the tetragonal structure distorted past our own limits for counting it as that phase, or changed its variant. The free path reaches the same state as the route by the tetragonal structure over a lower top whose rows are also in step, so that band's barrier may be only an upper bound. The rest of the free path needn't be uniform, though.", "PBEsol": 7.1, "LDA": 10.7, "HSE06": 3.7}, {"member": "Zn", "r²SCAN+rVV10": 26.0, "r²SCAN": 21.3, "PBEsol": 26.7, "LDA": 27.0, "HSE06": 22.2}]}, {"quantity": "the barrier to uniform reversal across the cation planes, in meV per formula unit", "methods_and_checks": ["DFT, from structures that the learned potential PET-MAD proposed. Each semilocal functional has its own relaxations, and any other method is a single point on those of r²SCAN+rVV10. A barrier is its top over the starting state, so it leaves out the larger climb from any lower structure on the way. Barriers have no measured values. The nearest checks against measurements follow, for r²SCAN+rVV10. The steepest slope of a uniform reversal's energy against its polarisation, on the route where it's least, against the coercive fields along c of (111) HfO2 films with Ce, Y or Zr: 7.7 times as large on 5 values (mark 50%). This missed our marks. Films switch by nuclei and moving walls."], "members": [{"member": "Mg", "r²SCAN+rVV10": 116.2, "r²SCAN": 128.1, "PBEsol": 121.5, "LDA": 118.5, "HSE06": 147.6}, {"member": "Ca", "r²SCAN+rVV10": 118.5, "r²SCAN": 130.1, "PBEsol": 123.4, "LDA": 121.2, "HSE06": 149.9}, {"member": "Sr", "r²SCAN+rVV10": 112.2, "r²SCAN": 123.7, "PBEsol": 116.1, "LDA": 114.3, "HSE06": 142.7}, {"member": "Ba", "note": "Its own record lists a doubt. In r²SCAN, the reversed state of the route across the cation planes relaxed to a structure nearer to the tetragonal phase.", "r²SCAN+rVV10": 101.7, "PBEsol": 103.9, "LDA": 103.2, "HSE06": 134.1}, {"member": "Zn", "r²SCAN+rVV10": 112.9, "r²SCAN": 125.3, "PBEsol": 118.5, "LDA": 115.4, "HSE06": 145.2}], "agreement": {"margin": 2.0, "all methods": {"on_each_member's_sign": {"agree": 5, "disagree": 0}, "on_each_pair's_order": {"agree": 8, "disagree": 0, "too_close_to_tell": 2}}, "PBEsol against r²SCAN+rVV10": {"on_each_member's_sign": {"agree": 5, "disagree": 0}, "on_each_pair's_order": {"agree": 8, "disagree": 0, "too_close_to_tell": 2}, "mean_difference": 4.38, "mean_absolute_difference_as_percent_of_the_mean_size": 3.9, "mean_absolute_difference_in_changes_between_members_as_percent_of_their_mean_size": 21.8}, "LDA against r²SCAN+rVV10": {"on_each_member's_sign": {"agree": 5, "disagree": 0}, "on_each_pair's_order": {"agree": 9, "disagree": 0, "too_close_to_tell": 1}, "mean_difference": 2.22, "mean_absolute_difference_as_percent_of_the_mean_size": 2.0, "mean_absolute_difference_in_changes_between_members_as_percent_of_their_mean_size": 7.4}, "HSE06 against r²SCAN+rVV10": {"on_each_member's_sign": {"agree": 5, "disagree": 0}, "on_each_pair's_order": {"agree": 9, "disagree": 0, "too_close_to_tell": 1}, "mean_difference": 31.6, "mean_absolute_difference_as_percent_of_the_mean_size": 28.1, "mean_absolute_difference_in_changes_between_members_as_percent_of_their_mean_size": 12.5}, "r²SCAN against r²SCAN+rVV10": {"on_each_member's_sign": {"agree": 4, "disagree": 0}, "on_each_pair's_order": {"agree": 4, "disagree": 0, "too_close_to_tell": 2}, "mean_difference": 11.8, "mean_absolute_difference_as_percent_of_the_mean_size": 10.3, "mean_absolute_difference_in_changes_between_members_as_percent_of_their_mean_size": 13.5}}}, {"quantity": "the barrier on the lowest free path found, in meV per formula unit", "methods_and_checks": ["DFT, from structures that the learned potential PET-MAD proposed. Each semilocal functional has its own relaxations, and any other method is a single point on those of r²SCAN+rVV10. A barrier is its top over the starting state, so it leaves out the larger climb from any lower structure on the way. On a free path the rows of atoms needn't reverse in step, so its barrier depends on the cell's size. The main method is r²SCAN+rVV10. The other methods have only the saddle that is highest in the main one. Barriers have no measured values. The nearest checks against measurements follow, for r²SCAN+rVV10. The steepest slope of a uniform reversal's energy against its polarisation, on the route where it's least, against the coercive fields along c of (111) HfO2 films with Ce, Y or Zr: 7.7 times as large on 5 values (mark 50%). This missed our marks. Films switch by nuclei and moving walls."], "members": [{"member": "Mg", "note": "Its own record lists a doubt. On the free path HSE06 has only a point at the r²SCAN+rVV10 top, and is much lower there. Its own top may lie elsewhere on that path and be higher.", "r²SCAN+rVV10": 19.7, "r²SCAN": 11.9, "PBEsol": 21.9, "LDA": 22.6, "HSE06": 8.5}, {"member": "Ca", "note": "Its own record lists a doubt. On the free path HSE06 has only a point at the r²SCAN+rVV10 top, and is much lower there. Its own top may lie elsewhere on that path and be higher.", "r²SCAN+rVV10": 14.0, "r²SCAN": 7.7, "PBEsol": 16.1, "LDA": 16.9, "HSE06": 5.7}, {"member": "Sr", "note": "Its rows are in step at its top. Its own record lists a doubt. The structure found as the free path's top lies no higher than an end of its path in HSE06 (0.0 meV per formula unit), so it's no top there, and isn't given as a barrier.", "r²SCAN+rVV10": 6.8, "r²SCAN": 1.6, "PBEsol": 9.1, "LDA": 10.5}, {"member": "Ba", "note": "Its rows are in step at its top. Its own record lists a doubt. The structure found as the free path's top lies no higher than an end of its path in HSE06 (-0.1 meV per formula unit), so it's no top there, and isn't given as a barrier.", "r²SCAN+rVV10": 1.1, "r²SCAN": 0.2, "PBEsol": 2.5, "LDA": 6.3}, {"member": "Zn", "note": "Its own record lists a doubt. On the free path HSE06 has only a point at the r²SCAN+rVV10 top, and is much lower there. Its own top may lie elsewhere on that path and be higher.", "r²SCAN+rVV10": 14.2, "r²SCAN": 4.4, "PBEsol": 15.0, "LDA": 15.7, "HSE06": 7.2}], "agreement": {"margin": 2.0, "all methods": {"on_each_member's_sign": {"agree": 3, "disagree": 0, "too_close_to_tell": 2}, "on_each_pair's_order": {"agree": 7, "disagree": 0, "too_close_to_tell": 3}}, "r²SCAN against r²SCAN+rVV10": {"on_each_member's_sign": {"agree": 3, "disagree": 0, "too_close_to_tell": 2}, "on_each_pair's_order": {"agree": 8, "disagree": 0, "too_close_to_tell": 2}, "mean_difference": -6.0, "mean_absolute_difference_as_percent_of_the_mean_size": 53.8, "mean_absolute_difference_in_changes_between_members_as_percent_of_their_mean_size": 45.7}, "PBEsol against r²SCAN+rVV10": {"on_each_member's_sign": {"agree": 4, "disagree": 0, "too_close_to_tell": 1}, "on_each_pair's_order": {"agree": 9, "disagree": 0, "too_close_to_tell": 1}, "mean_difference": 1.76, "mean_absolute_difference_as_percent_of_the_mean_size": 15.8, "mean_absolute_difference_in_changes_between_members_as_percent_of_their_mean_size": 8.5}, "LDA against r²SCAN+rVV10": {"on_each_member's_sign": {"agree": 4, "disagree": 0, "too_close_to_tell": 1}, "on_each_pair's_order": {"agree": 9, "disagree": 0, "too_close_to_tell": 1}, "mean_difference": 3.24, "mean_absolute_difference_as_percent_of_the_mean_size": 29.0, "mean_absolute_difference_in_changes_between_members_as_percent_of_their_mean_size": 18.4}, "HSE06 against r²SCAN+rVV10": {"on_each_member's_sign": {"agree": 3, "disagree": 0}, "on_each_pair's_order": {"agree": 1, "disagree": 0, "too_close_to_tell": 2}, "mean_difference": -8.83, "mean_absolute_difference_as_percent_of_the_mean_size": 55.3, "mean_absolute_difference_in_changes_between_members_as_percent_of_their_mean_size": 73.7}}}, {"quantity": "the polarisation that reverses by the tetragonal structure, in μC/cm²", "methods_and_checks": ["DFT, from structures that the learned potential PET-MAD proposed. Each semilocal functional has its own relaxations, and any other method is a single point on those of r²SCAN+rVV10. The nearest checks against measurements follow, for r²SCAN+rVV10. The polarisation by the tetragonal route, against spontaneous ones inferred from Y-doped HfO2 films: 12% off on 3 values (mark 20%). This met our marks. That polarisation, against √3 times the remanent one of (111) HfO2 films with Ce, Y or Zr: 2.1 times as large on 5 values (mark 20%); the changes are 46% off; 2 of 2 go the right way. This missed our marks. A remanent value counts only the part of a film that is polar and switches."], "members": [{"member": "Mg", "r²SCAN+rVV10": 52.7, "r²SCAN": 49.8, "PBEsol": 53.4, "LDA": 55.9}, {"member": "Ca", "r²SCAN+rVV10": 52.5, "r²SCAN": 49.7, "PBEsol": 53.1, "LDA": 55.6}, {"member": "Sr", "r²SCAN+rVV10": 50.6, "r²SCAN": 44.4, "PBEsol": 51.4, "LDA": 53.9}, {"member": "Ba", "note": "Its own record lists a doubt. In r²SCAN, the reversed state of the route by the tetragonal structure distorted past our own limits for counting it as that phase, or changed its variant.", "r²SCAN+rVV10": 39.6, "PBEsol": 43.6, "LDA": 50.8}, {"member": "Zn", "r²SCAN+rVV10": 52.2, "r²SCAN": 49.0, "PBEsol": 52.6, "LDA": 55.2}], "agreement": {"margin": 0.3, "all methods": {"on_each_member's_sign": {"agree": 5, "disagree": 0}, "on_each_pair's_order": {"agree": 8, "disagree": 0, "too_close_to_tell": 2}}, "PBEsol against r²SCAN+rVV10": {"on_each_member's_sign": {"agree": 5, "disagree": 0}, "on_each_pair's_order": {"agree": 8, "disagree": 0, "too_close_to_tell": 2}, "mean_difference": 1.3, "mean_absolute_difference_as_percent_of_the_mean_size": 2.6, "mean_absolute_difference_in_changes_between_members_as_percent_of_their_mean_size": 26.3}, "LDA against r²SCAN+rVV10": {"on_each_member's_sign": {"agree": 5, "disagree": 0}, "on_each_pair's_order": {"agree": 8, "disagree": 0, "too_close_to_tell": 2}, "mean_difference": 4.76, "mean_absolute_difference_as_percent_of_the_mean_size": 9.6, "mean_absolute_difference_in_changes_between_members_as_percent_of_their_mean_size": 59.1}, "r²SCAN against r²SCAN+rVV10": {"on_each_member's_sign": {"agree": 4, "disagree": 0}, "on_each_pair's_order": {"agree": 4, "disagree": 0, "too_close_to_tell": 2}, "mean_difference": -3.78, "mean_absolute_difference_as_percent_of_the_mean_size": 7.3, "mean_absolute_difference_in_changes_between_members_as_percent_of_their_mean_size": 159.1}}}, {"quantity": "the polarisation that reverses across the cation planes, in μC/cm²", "methods_and_checks": ["DFT, from structures that the learned potential PET-MAD proposed. Each semilocal functional has its own relaxations, and any other method is a single point on those of r²SCAN+rVV10. The nearest checks against measurements follow, for r²SCAN+rVV10. The polarisation by the tetragonal route, against spontaneous ones inferred from Y-doped HfO2 films: 12% off on 3 values (mark 20%). This met our marks. That polarisation, against √3 times the remanent one of (111) HfO2 films with Ce, Y or Zr: 2.1 times as large on 5 values (mark 20%); the changes are 46% off; 2 of 2 go the right way. This missed our marks. A remanent value counts only the part of a film that is polar and switches."], "members": [{"member": "Mg", "r²SCAN+rVV10": 68.5, "r²SCAN": 70.7, "PBEsol": 68.3, "LDA": 67.8}, {"member": "Ca", "r²SCAN+rVV10": 67.2, "r²SCAN": 69.2, "PBEsol": 67.1, "LDA": 66.7}, {"member": "Sr", "r²SCAN+rVV10": 67.8, "r²SCAN": 70.6, "PBEsol": 67.8, "LDA": 67.2}, {"member": "Ba", "note": "Its own record lists a doubt. In r²SCAN, the reversed state of the route across the cation planes relaxed to a structure nearer to the tetragonal phase.", "r²SCAN+rVV10": 76.6, "PBEsol": 75.1, "LDA": 70.0}, {"member": "Zn", "r²SCAN+rVV10": 68.7, "r²SCAN": 71.2, "PBEsol": 68.7, "LDA": 68.2}], "agreement": {"margin": 0.3, "all methods": {"on_each_member's_sign": {"agree": 5, "disagree": 0}, "on_each_pair's_order": {"agree": 8, "disagree": 0, "too_close_to_tell": 2}}, "PBEsol against r²SCAN+rVV10": {"on_each_member's_sign": {"agree": 5, "disagree": 0}, "on_each_pair's_order": {"agree": 9, "disagree": 0, "too_close_to_tell": 1}, "mean_difference": -0.36, "mean_absolute_difference_as_percent_of_the_mean_size": 0.5, "mean_absolute_difference_in_changes_between_members_as_percent_of_their_mean_size": 16.2}, "LDA against r²SCAN+rVV10": {"on_each_member's_sign": {"agree": 5, "disagree": 0}, "on_each_pair's_order": {"agree": 9, "disagree": 0, "too_close_to_tell": 1}, "mean_difference": -1.78, "mean_absolute_difference_as_percent_of_the_mean_size": 2.6, "mean_absolute_difference_in_changes_between_members_as_percent_of_their_mean_size": 62.9}, "r²SCAN against r²SCAN+rVV10": {"on_each_member's_sign": {"agree": 4, "disagree": 0}, "on_each_pair's_order": {"agree": 4, "disagree": 0, "too_close_to_tell": 2}, "mean_difference": 2.38, "mean_absolute_difference_as_percent_of_the_mean_size": 3.5, "mean_absolute_difference_in_changes_between_members_as_percent_of_their_mean_size": 51.9}}}]}